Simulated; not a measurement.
{"formula": "CuNiSbS3", "space_group": "P2_12_12_1", "property": "point defect", "of": {"defect": "Fe on Ni's site"}, "method": {"name": "r²SCAN supercell at one k-point, searched from several starting structures in PBEsol, corrected for its size, and set against HSE06's band edges", "program": "VASP 6.6.1, with our DFT code for the band edges and the permittivity, and pydefect 0.10.1 for the correction", "known_error": "Twenty-nine levels of Ti to Cu, nearly all in tetrahedral semiconductors, were 0.2 eV from measured ones on average, but both in gaps of over 3.5 eV were 0.8 too high; formation energies were 0.5 eV off for Schottky and Frenkel pairs, nearly all in halides, and a like calculation of neutral oxygen vacancies was 0.8 eV off."}, "notes": ["Charges from +2 to −2 were calculated, in a supercell of 96 atoms whose images lie 12.3 Å apart. There, at one mean-value k-point, away from Γ, VASP relaxed 26 defect structures with PBEsol, and then, with r²SCAN, the best at each charge that the defect held. A relaxation stops, often at its first step in the second functional, once it is predicted to gain under 4 meV more in the first or 8 meV in the second, and that gain is counted. One that runs out of steps may have up to 50 meV left. The size correction (after Kumagai and Oba) uses a static permittivity of 22 to 29 by axis, from our DFT code's perturbation theory with r²SCAN. That functional gives this crystal a direct gap of only 0.50 eV, so the permittivity is a rough one, from a coarse k-mesh that avoids the points of high symmetry.", "The remaining notes are on the crystal's structure and ground state.", "r²SCAN puts Cu's and Ag's filled d levels too high, so such a compound's gap is typically 0.6 to 1.1 eV too narrow, and can close."], "caution": "Some of these results are doubtful; see the notes after them.", "values": {"host_band_gap_eV": 1.42, "stable_charges": [1, 0], "further_charges_may_be_stable": true, "transition_levels": [{"charges": "+1/0", "above_valence_band_eV": 0.65, "below_conduction_band_eV": 0.77}], "formation_energy_with_fermi_level_at_valence_band_top_eV": {"+1": 0.25, "0": 0.9, "-1": 2.35, "-2": 3.74}, "formation_energy_with_fermi_level_in_mid_gap_eV": 0.9, "growth_for_these_energies": {"favours_the_defect": "most", "chemical_potentials_from_elements_at_0_K_eV": {"Fe": -0.88, "Ni": -0.54}, "in_equilibrium_with": ["solid Sb₂S₃ from the Materials Project", "solid Cu₉Sb₄S₁₂ (structure by analogy)", "solid NiSbS from the Materials Project", "solid CuFeS₂ from the Materials Project"]}, "unpaired_electrons": {"+1": 3, "0": 2}, "capture_of_a_carrier": {"charge_before": 1, "captures": "electron", "zero_phonon_line_eV": 0.77, "relaxation_energy_eV": 0.1, "mean_phonon_energy_meV": null, "huang_rhys_factor": null, "classical_barrier_to_nonradiative_capture_eV": null, "emission_peak_if_radiative_eV": 0.67, "emission_width_at_300_K_eV": 0.17}}, "structure": {"cell": {"a": 4.907, "b": 7.44, "c": 12.326}, "sites": [["Cu", "4a", 0.0201, 0.1209, 0.4366], ["Ni", "4a", 0.0081, 0.6291, 0.7488], ["Sb", "4a", 0.0458, 0.1275, 0.1331], ["S", "4a", 0.2146, 0.1253, 0.9094], ["S", "4a", 0.223, 0.6296, 0.9075], ["S", "4a", 0.2191, 0.3768, 0.7045]], "relaxed_in": "r²SCAN", "starting_structure": "a calculated one from the Materials Project"}, "ground_state": {"method": "r²SCAN", "program": "our DFT code", "energy_above_hull_meV_per_atom": 0, "magnetic_order": "none"}, "notes_on_the_results": {"notes": ["Aligned by the mean electrostatic potential, HSE06's valence-band top lies 0.59 eV below r²SCAN's, and its conduction-band bottom 0.35 eV above r²SCAN's, whose gap is 0.48 eV with the supercell's settings. These values leave out spin–orbit coupling, which narrows the ground state's gap by 0.02 eV. Unless it is said below, a deep level stays put while those edges move, so its depth changes by that edge's shift.", "No negative state was found to be stable in the gap (though −2 misses by under 0.01 eV).", "At a charge of 0, with two unpaired electrons and 91% of the atoms' spin on one Fe, it has 4 S at 2.27 Å, where Ni had 4 S at 2.23 Å. At a charge of +1, with three unpaired electrons and 89% of the atoms' spin on one Fe, it has 4 S at 2.27 to 2.30 Å, where Ni had 4 S at 2.23 Å.", "At a charge of +1 the defect can capture an electron from the conduction-band bottom, which frees 0.77 eV. The atoms then move, by 1.2 amu^½ Å in mass-weighted distance, and give 0.10 eV to phonons, so the emission peaks at 0.67 eV. Of that relaxation, 0.03 eV is the correction for the cell's size, mostly for the ions' polarisation beyond it. The motion and its forces are only those within the cell. They relax too little within the cell for the phonons' energy to be told from noise, but by a classical estimate the band is 0.17 eV wide at half its height at 300 K. As it came, that energy is 24 meV, for a Huang–Rhys factor of 4.4, which is only for information. The two states' parabolas cross 1.1 eV up, which is the classical barrier to capture without light. Any error in HSE06's gap passes into these energies. This isn't the light of a transition within Fe's own d or f shells, which wasn't calculated. With so little relaxation the barrier can't be told from noise either. In our tests in GaN, this method's emission peaks were 0.15 to 0.9 eV too low.", "Where Fe has a partly filled d or f shell, its levels are less sure, since r²SCAN misplaces such a shell. At a charge of −2 a state with two unpaired electrons lay lowest in PBEsol, but had some of its charge in a band. So the one that was kept, with no unpaired electrons, may be an excited state, and that charge more stable than it seems.", "At a charge of −1, where it isn't stable, the last carriers may be the band's own, which only so small a cell holds near the defect. An electron that might trap itself beside it wasn't sought. Only the nearest neighbours are listed, so longer bonds may be left out."]}, "run_times": {"this_property": ["Our DFT code, r²SCAN single point (24 atoms, 24 k-points): 29 s on 4 vCPUs (AMD EPYC).", "Our DFT code, HSE06 single point with band energies (24 atoms, 54 k-points, bands at 5 k-points): 7.3 min on 32 vCPUs (AMD EPYC).", "Our DFT code, r²SCAN single point with band energies (24 atoms, 48 k-points, bands at 4 k-points): 46 s on 4 vCPUs (AMD EPYC).", "Our DFT code, r²SCAN DFPT permittivity and Born charges with their ground state (24 atoms, 30 k-points): 20 min on 16 vCPUs (AMD EPYC).", "Our DFT code, r²SCAN DFPT Γ-point phonons with their ground state (24 atoms, 30 k-points): 3.2 h on 16 vCPUs (AMD EPYC).", "pydefect, finite-size charge corrections, 26 runs: 2 to 4 s each on 4 vCPUs (AMD EPYC), summing to 75 s.", "Its runs, timed or not, include those on the perfect crystal, and any on an element, but not those behind its hull of competing phases."]}}